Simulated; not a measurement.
{"formula": "La2Pd4Ge3Bi", "space_group": "P-4m2", "property": "electric field gradients and quadrupole couplings", "method": {"name": "r²SCAN", "program": "our DFT code", "known_error": "In our tests on 74 crystals, 83 quadrupole couplings of various elements lay typically 10% from the measured ones, and within 25% four times in five, though small ones can be far off."}, "notes": ["The gradients are for atoms at rest. Vzz is the tensor's principal value of largest size. A coupling is the size of eQVzz/h, for the isotope's tabulated quadrupole moment Q (Stone, IAEA, INDC(NDS)-0833, 2021, and for Bi arXiv:2503.19488). A site's number counts its element's sites in the structure's order. The gradients are calculated with harder PAW data than usual, which can change the gradients at elements other than Bi by about a tenth.", "Spin–orbit coupling is left out, which can move the gradients at and beside Bi. In our tests it moved some heavy elements' by next to nothing, and Bi's in Bi₂Se₃ by over half."], "caution": "Some of these results are doubtful; see the notes after them.", "values": {"sites": {"La": {"Vzz_1e21_V_per_m2": 5.02, "asymmetry": 0.33, "isotope": "139La", "quadrupole_coupling_size_MHz": 25.0, "highest_NQR_line_MHz": 5.3}, "Pd1": {"Vzz_1e21_V_per_m2": 2.05, "asymmetry": 0.0, "isotope": "105Pd", "quadrupole_coupling_size_MHz": 32.8, "highest_NQR_line_MHz": 9.83}, "Pd2": {"Vzz_1e21_V_per_m2": 1.95, "asymmetry": 0.0, "isotope": "105Pd", "quadrupole_coupling_size_MHz": 31.1, "highest_NQR_line_MHz": 9.34}, "Pd3": {"Vzz_1e21_V_per_m2": -3.09, "asymmetry": 0.2, "isotope": "105Pd", "quadrupole_coupling_size_MHz": 49.2, "highest_NQR_line_MHz": 14.7}, "Ge1": {"Vzz_1e21_V_per_m2": -9.62, "asymmetry": 0.0, "isotope": "73Ge", "quadrupole_coupling_size_MHz": 45.6, "highest_NQR_line_MHz": 7.6}, "Ge2": {"Vzz_1e21_V_per_m2": -0.62, "asymmetry": 0.61, "isotope": "73Ge", "quadrupole_coupling_size_MHz": 2.93, "highest_NQR_line_MHz": 0.472}, "Bi": {"Vzz_1e21_V_per_m2": -43.6, "asymmetry": 0.0, "Vzz_axis": "along c", "isotope": "209Bi", "quadrupole_coupling_size_MHz": 445, "highest_NQR_line_MHz": 74.2}}}, "structure": {"cell": {"a": 4.425, "c": 10.638}, "sites": [["La", "2g", 0, 0.5, 0.2341], ["Pd", "1a", 0, 0, 0], ["Pd", "1b", 0.5, 0.5, 0], ["Pd", "2g", 0, 0.5, 0.6502], ["Ge", "1c", 0.5, 0.5, 0.5], ["Ge", "2g", 0, 0.5, 0.881], ["Bi", "1d", 0, 0, 0.5]], "relaxed_in": "r²SCAN", "starting_structure": "a calculated one from the Alexandria database"}, "ground_state": {"method": "r²SCAN", "program": "our DFT code", "energy_above_hull_meV_per_atom": 62, "magnetic_order": "none"}, "notes_on_the_results": {"notes": ["By Löwdin's projections, Bi's p orbital along the axis of Vzz holds 1.24 electrons, and the two across it 1.01 each on average. These counts move charge from anions to cations, so they compare only between sites with like neighbours, and to about 0.03 electron. In our tests such counts followed large changes of a gradient, but not always those of about 10%.", "The gradient at Pd1, Pd2 and Pd3 is what is left of large parts that cancel. In our repeats of gradients over 0.3 × 10²¹ V/m² that passed our other checks, our DFT code's and VASP's sizes differed by over a quarter at 3 of 36 sites of Pd and 12 of 55 of Pt.", "At La, Pd1, Pd2, Pd3, Ge1 and Ge2, a coarser mesh of k-points may change the gradient by up to a quarter, or by 0.04 × 10²¹ V/m² where it is small."]}, "run_times": {"this_property": ["Our DFT code, r²SCAN single point with electric field gradients, 2 runs (10 atoms, 800 eV cutoff): 92 s (968 k-points) and 2.8 min (1,960 k-points) on 16 vCPUs (AMD EPYC).", "Our DFT code, r²SCAN single point (10 atoms, 432 k-points): 53 s on 4 vCPUs (AMD EPYC).", "Together these used 73 vCPU-minutes."]}}